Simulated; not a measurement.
{"property": "hyperfine couplings of a paramagnetic defect, as ESR and ENDOR would see them", "host": "silicon", "formula": "Si", "defect": "B on a site of Si next to Zn on a site of Si", "symbol": "B_Si–Zn_Si", "charge": 0, "spin_S": "1/2", "method": "Every coupling is calculated by DFT, and not measured, in the plane-wave PAW program VASP 6.6.1 (a patched build), with the tensors as in Szász, Hornos, Marsman and Gali (Phys. Rev. B 88, 075202). Each is under its method's name: the screened hybrid HSE06; DD-PBE0, an unscreened hybrid with a share of 1/ε∞ = 0.089 of exact exchange (with ε∞ from HSE06 in our DFT code); the meta-GGA r²SCAN; or the GGA PBEsol. With less exact exchange a trapped carrier tends to spread further. The cell has 216 sites, on r²SCAN's lattice from our DFT code, with the Γ point alone, a cutoff of 400 eV and the PAW files B, Si_GW and Zn_GW. The starting structure and the spin came from an earlier search over sites, shapes and spins, in r²SCAN and HSE06 in our DFT code. That state was first relaxed more tightly in HSE06 in that program. HSE06 relaxed it at that spin, aiming at forces under 0.05 eV/Å. Each method was then made self-consistent at that one structure and spin, from HSE06's orbitals. To show the one k-point's error, which is probably smaller in the hybrids, PBEsol was also run on a 2×2×2 Monkhorst–Pack mesh. The contact term includes VASP's perturbative term for the core's polarisation at B, which VASP finds with a GGA's potential in every method. It leaves out the frozen core's polarisation at Si and Zn. The calculation is scalar-relativistic, with no spin–orbit coupling, and so has no g shift and no orbital term. It has no vibrations either. Nuclear spins, moments and abundances are from EasySpin's table, after Stone (IAEA INDC(NDS)-0658 and 0650). For Zn the quadrupole moment is from Stone's later table (INDC(NDS)-0833).", "lab_check": "For nuclei other than transition-metal guests' own, the method passed its check against 73 measured couplings of 45 centres: HSE06's median error in a coupling's size was 7%, with 65 within 30%. DD-PBE0's was 7%, r²SCAN's 10% and PBEsol's 19%. HSE06's median error in 16 measured quadrupole couplings' sizes was 8%, and 58 of 71 centres had the point group of their source's model. Signs weren't checked, and many of the measured values were read from abstracts or from others' tables. Another 8 measured centres have no finished calculation.", "known_error": "In tests in HSE06 on a few centres, the largest coupling of the atom with the most spin changed by up to 7% in a cell twice as large (5 centres, in SiC, AlN, Si₃N₄ and HfO₂), by up to 3% with a higher cutoff and finer grids (9 centres), and by under 1% when relaxed further (10). In the first two of those tests, weaker couplings changed by up to 11% and 6%. All of those were at the Γ point. For five more centres in smaller cells of InGaZnO₄, In₂O₃ and ZnO, three of them at a mean-value point, the higher cutoff and finer grids changed none by over 4%. In narrower gaps the spin reaches further, and the errors are larger: for Se⁺ in Si, in PBEsol, 512 sites on a mesh changed the nearest Si's coupling by about 20%, and a weaker one by over a factor of two. Each PAW file was tested on a few small radicals or free ions, against all-electron X2C in PySCF in the same functional, with the coupling's operator by our own code. Each isotope below has VASP's error in a for the worst test with s-like spin, and for the worst with pure p or d spin, whose a comes from polarisation alone, where there was such a test. Those errors are percentages of the all-electron HSE06 value, and a positive one lies on the side away from zero. With p or d spin, much of r²SCAN's and PBEsol's difference from HSE06 in a is this error in the core's treatment, so b and the atoms' spins compare the functionals more fairly. The field gradients weren't tested in that way. Quadrupole couplings of B, Zn, Ga, Ge and In may be somewhat off. Searching 61 defects again, with three times the random moves, found a lower state at 7 of their 183 stable charges (4%).", "definitions": "Couplings are for H = S·A·I, with the state's whole spin S, and include the sign of the isotope's magnetic moment. The isotropic part a is the contact term. The axial part b is half of the dipolar principal value of largest size, so an axial tensor has a + 2b along its axis and a − b across it. At g = 2, 28.0 MHz splits a line by 1 mT. Vzz is the electric field gradient's principal value of largest size, and η is |Vxx − Vyy|/|Vzz|. In the methods other than HSE06, b and Vzz are from the principal values whose axes lie nearest to HSE06's. An atom's spin is the net spin, in electrons, of all the space that is nearer to it than to any other atom, so a vacancy's is shared among its neighbours. The parts by angular momentum are those within its PAW sphere, which misses much of a diffuse orbital and can take in some of a neighbour's. Places are in Å from the defect's middle. They and the axes are in the Cartesian frame of the primitive cell below. A small v is a vacancy.", "notes": ["Another state, with S = 3/2, was relaxed too, and in HSE06 lies 0.07 eV above this one, which is too close to tell which is the ground state.", "In HSE06 15% of the net spin lies on the half of the cell's atoms that are furthest from the defect and from its main spins, so its couplings probably depend on the cell's size.", "In PBEsol on the mesh a level is partly filled, or a filled one lies above an empty one, so there the state isn't a gapped ground state at this spin.", "The energy changes little in HSE06 as the spin is shared otherwise among its atoms, so a real centre may share it otherwise, or show an average."], "structure_in_HSE06": {"in_words": "One Zn lies on a 4-fold site of Si, with 3 Si at 2.35 to 2.46 Å and 1 B at 3.00 Å. One B lies 0.49 Å from a 4-fold site of Si, with 3 Si at 2.04 Å. Those two atoms are 3.00 Å apart.", "atoms_as_element_x_y_z_spin": ["Zn 0.85 -0.85 0.89 0.12", "B -0.85 0.85 -0.89 0.01", "Si -1.82 -0.67 -1.84 0.00", "Si 0.67 1.82 -1.84 0.00", "Si -1.81 1.81 0.63 0.00", "Si 2.21 0.65 2.09 0.05", "Si -0.65 -2.21 2.09 0.05", "Si 2.20 -2.20 -0.68 0.24"]}, "spin_on_all_atoms_by_element": {"HSE06": {"B": 0.01, "Si": 0.87, "Zn": 0.12}, "DD-PBE0": {"B": 0.01, "Si": 0.89, "Zn": 0.1}, "r²SCAN": {"B": 0.01, "Si": 0.89, "Zn": 0.1}, "PBEsol": {"B": 0.01, "Si": 0.91, "Zn": 0.08}, "PBEsol on the mesh": {"B": 0.01, "Si": 0.9, "Zn": 0.09}}, "isotopes": {"⁶⁷Zn": {"I": "5/2", "γ/2π_MHz/T": 2.669, "Q_barn": 0.122, "natural_abundance_percent": 4.1, "tests_on_radicals": {"with s-like spin": {"all_electron_a_in_HSE06_MHz": 577, "VASP's_error_percent": {"HSE06": -2, "r²SCAN": -1, "PBEsol": 0}}, "VASP's_error_in_b_in_HSE06_percent": 3}}, "¹¹B": {"I": "3/2", "γ/2π_MHz/T": 13.663, "Q_barn": 0.04059, "natural_abundance_percent": 80.1, "tests_on_radicals": {"with s-like spin": {"all_electron_a_in_HSE06_MHz": 375, "VASP's_error_percent": {"HSE06": 1, "r²SCAN": 2, "PBEsol": 4}}, "with pure p spin": {"all_electron_a_in_HSE06_MHz": -22.0, "VASP's_error_percent": {"HSE06": 99, "r²SCAN": -81, "PBEsol": 5}}, "VASP's_error_in_b_in_HSE06_percent": 2}}, "²⁹Si": {"I": "1/2", "γ/2π_MHz/T": -8.465, "natural_abundance_percent": 4.6832, "tests_on_radicals": {"with s-like spin": {"all_electron_a_in_HSE06_MHz": -416, "VASP's_error_percent": {"HSE06": 1, "r²SCAN": -5, "PBEsol": 2}}, "with pure p spin": {"all_electron_a_in_HSE06_MHz": -145, "VASP's_error_percent": {"HSE06": 3, "r²SCAN": -15, "PBEsol": 8}}, "VASP's_error_in_b_in_HSE06_percent": -1}}}, "about_the_shells": "No symmetry was imposed on the runs. The approximate point group has those of the crystal's operations that keep the nearby atoms within 0.07 Å (0.2 Å in a flexible network, if its bonds match), and the main spins and their couplings within 15%, in HSE06 or on a mesh if one was run. Spins and tensors are averaged over it, since the supercell and its k-point often have less symmetry than the defect. Where they split like nuclei by more than that, the group found is too low. A shell is the nuclei of one element that lie about as far from the defect's middle and whose principal values match within about 5% of the largest, by symmetry or by chance. Its values are their mean, and its place, neighbours and axis are those of one of them. Only the defect's own atoms, those with the most spin and the most strongly coupled are given, and none that lies nearly as close to the defect's image in the next cell. The values are for one frozen structure, whose spin can be gathered on fewer atoms than ESR finds. A real centre that hops or tunnels between like distortions shows their average, and one on another of the host's sites may differ.", "approximate_point_group": "Cs", "shells": [{"nucleus": "⁶⁷Zn", "count": 1, "role": "the defect's own", "place_Å": "0.85 -0.85 0.89", "from_the_nearest_atom_with_the_most_spin_Å": 2.46, "neighbours": "3 Si at 2.35 to 2.46 Å", "spin_on_each_atom": {"HSE06": 0.122, "DD-PBE0": 0.1, "r²SCAN": 0.097, "PBEsol": 0.08, "PBEsol on the mesh": 0.089}, "spin_in_its_sphere_in_HSE06": {"s": -0.004, "p": 0.06, "d": 0.008}, "isotropic_a_MHz": {"HSE06": -25.4, "DD-PBE0": -15.3, "r²SCAN": -15.0, "PBEsol": -4.95, "PBEsol on the mesh": -6.26}, "axial_b_MHz": {"HSE06": 10.4, "DD-PBE0": 8.49, "r²SCAN": 8.3, "PBEsol": 6.58, "PBEsol on the mesh": 4.84}, "principal_values_in_HSE06_MHz": [-36.8, -34.8, -4.48], "axis_of_b_in_HSE06": "-0.44 0.44 0.78", "quadrupole_coupling_eQVzz/h_MHz": {"HSE06": 41.8, "DD-PBE0": 41.5, "r²SCAN": 42.3, "PBEsol": 40.3, "PBEsol on the mesh": 40.1}, "η_in_HSE06": 0.88}, {"nucleus": "¹¹B", "count": 1, "role": "the defect's own", "place_Å": "-0.85 0.85 -0.89", "from_the_nearest_atom_with_the_most_spin_Å": 4.32, "neighbours": "3 Si at 2.04 Å", "spin_on_each_atom": {"HSE06": 0.009, "DD-PBE0": 0.011, "r²SCAN": 0.011, "PBEsol": 0.013, "PBEsol on the mesh": 0.01}, "spin_in_its_sphere_in_HSE06": {"p": 0.005}, "isotropic_a_MHz": {"HSE06": -0.07, "DD-PBE0": 0.12, "r²SCAN": 1.63, "PBEsol": 0.47, "PBEsol on the mesh": 0.15}, "core's_part_of_a_in_HSE06_MHz": -1.03, "axial_b_MHz": {"HSE06": 0.72, "DD-PBE0": 0.78, "r²SCAN": 0.86, "PBEsol": 0.81, "PBEsol on the mesh": 0.35}, "principal_values_in_HSE06_MHz": [1.38, -1.01, -0.56], "axis_of_b_in_HSE06": "-0.48 0.48 0.73", "quadrupole_coupling_eQVzz/h_MHz": {"HSE06": 3.92, "DD-PBE0": 3.55, "r²SCAN": 3.59, "PBEsol": 3.13, "PBEsol on the mesh": 3.3}, "η_in_HSE06": 0.03}, {"nucleus": "²⁹Si", "count": 1, "role": "the one with the most spin in HSE06", "place_Å": "2.20 -2.20 -0.68", "neighbours": "3 Si at 2.33 to 2.35 Å and 1 Zn at 2.46 Å", "spin_on_each_atom": {"HSE06": 0.237, "DD-PBE0": 0.185, "r²SCAN": 0.18, "PBEsol": 0.139, "PBEsol on the mesh": 0.119}, "spin_in_its_sphere_in_HSE06": {"s": 0.01, "p": 0.099, "d": 0.002}, "isotropic_a_MHz": {"HSE06": -68.9, "DD-PBE0": -52.6, "r²SCAN": -63.2, "PBEsol": -44.4, "PBEsol on the mesh": -35.3}, "axial_b_MHz": {"HSE06": -32.3, "DD-PBE0": -25.1, "r²SCAN": -24.4, "PBEsol": -18.5, "PBEsol on the mesh": -15.1}, "principal_values_in_HSE06_MHz": [-133, -37.0, -36.2], "axis_of_b_in_HSE06": "-0.55 0.55 0.62"}, {"nucleus": "²⁹Si", "count": 2, "place_Å": "-0.65 -2.21 2.09", "from_the_nearest_atom_with_the_most_spin_Å": 3.97, "neighbours": "3 Si at 2.32 to 2.36 Å and 1 Zn at 2.36 Å", "spin_on_each_atom": {"HSE06": 0.051, "DD-PBE0": 0.043, "r²SCAN": 0.041, "PBEsol": 0.036, "PBEsol on the mesh": 0.051}, "spin_in_its_sphere_in_HSE06": {"s": 0.002, "p": 0.021, "d": 0.002}, "isotropic_a_MHz": {"PBEsol": -7.27, "PBEsol on the mesh": -12.5}, "axial_b_MHz": {"HSE06": -7.14, "DD-PBE0": -5.97, "r²SCAN": -5.76, "PBEsol": -4.77, "PBEsol on the mesh": -6.19}, "principal_values_in_HSE06_MHz": [-24.4, -3.57, -2.42], "axis_of_b_in_HSE06": "-0.60 -0.28 0.76"}, {"nucleus": "²⁹Si", "count": 2, "place_Å": "4.88 -2.15 -3.33", "from_the_nearest_atom_with_the_most_spin_Å": 3.77, "neighbours": "4 Si at 2.35 to 2.37 Å", "spin_on_each_atom": {"HSE06": 0.032, "DD-PBE0": 0.029, "r²SCAN": 0.028, "PBEsol": 0.025, "PBEsol on the mesh": 0.021}, "spin_in_its_sphere_in_HSE06": {"s": 0.001, "p": 0.014, "d": 0.001}, "isotropic_a_MHz": {"HSE06": -10.3, "DD-PBE0": -8.52, "r²SCAN": -12.4, "PBEsol": -8.39, "PBEsol on the mesh": -6.61}, "axial_b_MHz": {"HSE06": -4.82, "DD-PBE0": -4.3, "r²SCAN": -4.27, "PBEsol": -3.62, "PBEsol on the mesh": -2.85}, "principal_values_in_HSE06_MHz": [-19.9, -5.69, -5.24], "axis_of_b_in_HSE06": "-0.59 0.49 0.64"}, {"nucleus": "²⁹Si", "count": 1, "place_Å": "4.88 -4.88 -0.60", "from_the_nearest_atom_with_the_most_spin_Å": 3.79, "neighbours": "4 Si at 2.36 to 2.37 Å", "spin_on_each_atom": {"HSE06": 0.028, "DD-PBE0": 0.025, "r²SCAN": 0.025, "PBEsol": 0.022, "PBEsol on the mesh": 0.018}, "spin_in_its_sphere_in_HSE06": {"s": 0.001, "p": 0.013, "d": 0.001}, "isotropic_a_MHz": {"HSE06": -9.47, "DD-PBE0": -7.59, "r²SCAN": -11.0, "PBEsol": -6.99, "PBEsol on the mesh": -5.71}, "axial_b_MHz": {"HSE06": -4.3, "DD-PBE0": -3.84, "r²SCAN": -3.81, "PBEsol": -3.23, "PBEsol on the mesh": -2.46}, "principal_values_in_HSE06_MHz": [-18.1, -5.28, -5.05], "axis_of_b_in_HSE06": "-0.57 0.57 0.59"}, {"nucleus": "²⁹Si", "count": 2, "place_Å": "-1.94 -0.81 3.47", "from_the_nearest_atom_with_the_most_spin_Å": 6.02, "neighbours": "4 Si at 2.35 to 2.36 Å", "spin_on_each_atom": {"HSE06": 0.031, "DD-PBE0": 0.028, "r²SCAN": 0.028, "PBEsol": 0.025, "PBEsol on the mesh": 0.023}, "spin_in_its_sphere_in_HSE06": {"s": 0.001, "p": 0.013, "d": 0.001}, "isotropic_a_MHz": {"HSE06": -7.59, "DD-PBE0": -6.19, "r²SCAN": -9.92, "PBEsol": -6.28, "PBEsol on the mesh": -5.5}, "axial_b_MHz": {"HSE06": -4.48, "DD-PBE0": -4.12, "r²SCAN": -4.11, "PBEsol": -3.59, "PBEsol on the mesh": -2.65}, "principal_values_in_HSE06_MHz": [-16.5, -3.35, -2.89], "axis_of_b_in_HSE06": "-0.58 0.46 0.68"}, {"nucleus": "²⁹Si", "count": 2, "place_Å": "-3.30 -2.15 4.84", "from_the_nearest_atom_with_the_most_spin_Å": 7.79, "neighbours": "4 Si at 2.35 to 2.36 Å", "spin_on_each_atom": {"HSE06": 0.014, "DD-PBE0": 0.013, "r²SCAN": 0.013, "PBEsol": 0.013, "PBEsol on the mesh": 0.014}, "spin_in_its_sphere_in_HSE06": {"p": 0.006, "d": 0.001}, "isotropic_a_MHz": {"HSE06": -3.31, "DD-PBE0": -2.61, "r²SCAN": -4.5, "PBEsol": -2.71, "PBEsol on the mesh": -3.35}, "axial_b_MHz": {"HSE06": -2.1, "DD-PBE0": -1.97, "r²SCAN": -1.98, "PBEsol": -1.79, "PBEsol on the mesh": -1.84}, "principal_values_in_HSE06_MHz": [-7.51, -1.38, -1.06], "axis_of_b_in_HSE06": "-0.64 -0.27 0.72"}], "agreement_between_methods": {"about": "Each is against HSE06. The overlap is 1 − Σ|s − s′|/Σ(|s| + |s′|) over all atoms, and is 1 where their spins are the same. The counts and the mean are over the shells above that have a principal value of 5 MHz or more in HSE06, and the mean is of the changes' sizes, in the principal value whose axis lies nearest to that of HSE06's largest.", "DD-PBE0": {"overlap_of_the_atoms'_spins": 0.89, "shells_with_the_same_sign_of_a": "7 of 7", "same_strongest_shell": true, "mean_change_in_the_largest_principal_value_percent": 19}, "r²SCAN": {"overlap_of_the_atoms'_spins": 0.87, "shells_with_the_same_sign_of_a": "7 of 7", "same_strongest_shell": true, "mean_change_in_the_largest_principal_value_percent": 13}, "PBEsol": {"overlap_of_the_atoms'_spins": 0.79, "shells_with_the_same_sign_of_a": "7 of 7", "same_strongest_shell": true, "mean_change_in_the_largest_principal_value_percent": 31}}, "host_crystal": {"space_group": "Fd-3m", "primitive_cell_Å": ["0.0000 2.7221 -2.7221", "-2.7221 -2.7221 0.0000", "0.0000 2.7221 2.7221"], "supercell_matrix": [[-3, -6, -3], [-3, 0, 3], [-3, 0, -3]], "nearest_image_Å": 16.3}, "run_times": ["a rough start in PBEsol or PBEsol+U, an HSE06 relaxation, and the couplings in HSE06 and then in the three other methods, and in PBEsol on a mesh, in VASP (216 atoms): 8,590 s on 32 vCPUs (AMD EPYC).", "a rough start in PBEsol or PBEsol+U and an HSE06 relaxation of the other state, in VASP (216 atoms): 3,207 s on 32 vCPUs (Intel Xeon)."]}